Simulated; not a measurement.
{"formula": "GdCuGe", "space_group": "P6_3/mmc", "property": "band gap", "method": {"name": "HSE06, without phonons or spin–orbit coupling", "program": "dft", "known_error": "In our tests HSE06 closed several narrow gaps, of up to 0.3 eV, and an optical one of 0.75 eV. A zero can also be false where the real crystal has a lower symmetry."}, "notes": ["The remaining notes are on the crystal's structure and ground state.", "r²SCAN can choose the wrong magnetic order in a metal."], "caution": "The crystal's structure or ground state is in some doubt; see the notes after the results.", "values": {"band_gap_eV": 0.0}, "structure": {"cell": {"a": 4.205, "c": 7.67}, "sites": [["Gd", "2a", 0, 0, 0], ["Cu", "2c", "1/3", "2/3", 0.25], ["Ge", "2d", "1/3", "2/3", 0.75]], "relaxed_in": "r²SCAN", "starting_structure": "a calculated one from the Open Quantum Materials Database"}, "ground_state": {"method": "r²SCAN", "program": "dft", "energy_above_hull_meV_per_atom": 0, "band_gap_eV": 0.0, "magnetic_order": "antiferromagnetic", "kind_of_order_is_decided_in_this_method": false}, "notes_on_the_results": {"notes": ["The remaining notes are on the crystal's structure and ground state.", "The magnetic order is undecided, since the lowest states are too close to rank with confidence."]}, "run_times": {"this_property": ["HSE06 single point with band energies (12 atoms, 98 k-points, bands at 3 k-points, spin-polarised): 4.8 min on 16 vCPUs (AMD EPYC).", "HSE06 single point with band energies (12 atoms, 98 k-points, bands at 3 k-points, spin-polarised): 3.2 min on 32 vCPUs (AMD EPYC).", "PBEsol+U single point, 2 runs (12 atoms, 16 k-points, spin-polarised): 10 to 11 s each on 4 vCPUs (AMD EPYC).", "PBEsol+U search for the lowest filling of the orbitals (12 atoms, 16 k-points, spin-polarised, light settings): 32 s on 4 vCPUs (AMD EPYC).", "Together these used 3.1 vCPU-hours."]}}